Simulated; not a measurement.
{"formula": "NaBeCrS3", "space_group": "Cmcm", "property": "effective masses", "method": {"name": "r²SCAN without spin–orbit coupling or phonons, as the bare bands' conductivity masses, averaged over each edge's carriers at 300 K", "program": "The DFT code and BoltzTraP2 26.3.1", "known_error": "We have no test on magnets, whose masses depend strongly on the functional."}, "notes": ["A carrier's mass is the harmonic mean over directions.", "The distance to the next band is the least at one k-point, among the states within 0.1 eV of the edge.", "The moments are held in their order, which a real crystal may have lost at 300 K. Another order, even of nearly the same energy, can halve or double a heavy mass.", "Values are capped at 50 mₑ. A heavier mass is only rough, and the interpolation's noise can make it far too light.", "Coordinates of k are in the reciprocal axes of the conventional cell.", "The remaining notes are on the crystal's structure and ground state.", "r²SCAN can choose the wrong magnetic order, or give one to a crystal that really has none."], "caution": "Some of these results are doubtful; see the notes after them.", "structure": {"cell": {"a": 3.516, "b": 12.792, "c": 9.321}, "sites": [["Na", "4c", 0, 0.2532, 0.25], ["Be", "4c", 0, 0.5332, 0.25], ["Cr", "4a", 0, 0, 0], ["S", "4c", 0, 0.9341, 0.25], ["S", "8f", 0, 0.3793, 0.5638]], "relaxed_in": "r²SCAN", "starting_structure": "a calculated one from the Open Quantum Materials Database"}, "values": {"electron_mass_mₑ": 1.1, "electron_masses_by_direction_mₑ": {"along c": 0.4, "along a": 3.8, "along b": "over 50"}, "electron_density_of_states_mass_mₑ": 3.9, "effective_density_of_conduction_states_at_300_K_per_cm3": 2e+20, "conduction_bottom_at": "zone-boundary point k = (0.5, 0.5, 0)", "distance_to_the_next_conduction_band_of_its_spin_eV": 0.58, "hole_mass_mₑ": 1.5, "hole_masses_by_direction_mₑ": {"along a": 1.0, "along c": 1.1, "along b": 12}, "hole_density_of_states_mass_mₑ": 5.0, "effective_density_of_valence_states_at_300_K_per_cm3": 2.8e+20, "valence_top_at": "near k = (0.07, 1, 0)", "distance_to_the_next_valence_band_of_its_spin_eV": 0.0}, "ground_state": {"method": "r²SCAN", "program": "dft", "energy_above_hull_meV_per_atom": 73, "magnetic_order": "antiferromagnetic"}, "notes_on_the_results": {"notes": ["Electrons, whose edge lies at the zone-boundary point k = (0.5, 0.5, 0): 0.40 mₑ along c, 3.80 along a and 58 along b, with a harmonic mean of 1.08. Their density-of-states mass, with all bands and valleys, is 3.94 mₑ. At the edge's own wavevector, the next band of its spin lies 1.12 eV higher. Among the states within 0.1 eV of the edge, that vertical distance falls to about 0.58 eV.", "HSE06 puts the valence top at Γ, so the holes' masses may differ from these.", "The remaining notes are on the crystal's structure and ground state.", "Without a U, the gap in r²SCAN of a compound with moments on an open d shell can be several times too narrow."]}, "run_times": {"this_property": ["r²SCAN single point with band energies, 6 runs (12 atoms, 180 k-points, spin-polarised): from 11 s (bands at 2 k-points) to 43 s (bands at 320 k-points) on 16 vCPUs (Intel Xeon), summing to 2.5 min.", "BoltzTraP2, band interpolation and Boltzmann transport (12 atoms, 12 bands, 600 irreducible k-points): 9 s on 4 vCPUs (Intel Xeon).", "Together these used 40 vCPU-minutes."]}}